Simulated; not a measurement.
{"formula": "K2NaPaTe4", "space_group": "P2/m", "property": "spin–orbit splittings at the band edges", "method": {"name": "r²SCAN with spin–orbit coupling", "program": "dft", "known_error": "In our tests on 11 semiconductors with no atom heavier than tellurium, r²SCAN's split-off energies were typically 5% under the measured ones (in Carrier and Wei, arXiv:cond-mat/0403409), while its gaps are usually too narrow, and its spin splittings have had only one test against measurement (Sakano et al., arXiv:1205.3005)."}, "notes": ["The bands, and so the gap, were made self-consistent with spin–orbit coupling, with no atom moved.", "The crystal has an inversion, which with time reversal keeps every level twofold, so no band's spins are split.", "Coordinates of k are in the reciprocal axes of the conventional cell.", "The remaining notes are on the crystal's structure and ground state.", "Few compounds of Pa have been made, so a missing competing phase is likelier than usual.", "Without spin–orbit coupling, a narrow gap in r²SCAN+rVV10 of a compound of Sb, Te, Hg or Tl can be too wide as well as too narrow.", "With spin–orbit coupling a gap in r²SCAN+rVV10 is usually too narrow, so it needn't be nearer the real one than the gap without."], "structure": {"cell": {"a": 7.843, "b": 4.575, "c": 8.37, "beta": 107.63}, "sites": [["K", "1a", 0, 0, 0], ["K", "1e", 0.5, 0.5, 0], ["Na", "1f", 0, 0.5, 0.5], ["Pa", "1g", 0.5, 0, 0.5], ["Te", "2m", 0.2618, 0, 0.7105], ["Te", "2n", 0.2784, 0.5, 0.2922]], "relaxed_in": "r²SCAN+rVV10", "starting_structure": "a calculated one from the Alexandria database"}, "values": {"r²SCAN_gap_without_the_coupling_eV": 0.96, "r²SCAN_gap_with_the_coupling_eV": 0.69, "valence_top_at": "near k = (0.25, 0, −0.33)", "conduction_bottom_at": "zone-boundary point k = (0.5, 0.5, 0)", "valence_spin_splitting_meV": 0, "valence_spin_splitting_coefficient_α_eV_Å": 0, "conduction_spin_splitting_meV": 0, "conduction_spin_splitting_coefficient_α_eV_Å": 0}, "ground_state": {"method": "r²SCAN+rVV10", "program": "dft", "energy_above_hull_meV_per_atom": 19, "magnetic_order": "none"}, "notes_on_the_results": {"notes": ["Without the coupling, the conduction edge at the zone-boundary point k = (0.5, 0.5, −0.5) has three levels within 244 meV. With it, the second pair of levels there lies 428 meV higher than the first, and the third 693 meV higher. The closest fit to one threefold level has a split-off energy of 530 meV. That doesn't count as a value, since they may be unrelated f levels of Pa.", "Without the coupling, the valence edge isn't a threefold level that lies clear of the other bands, so it gets no split-off energy."]}, "run_times": {"this_property": ["r²SCAN single point, 2 runs (8 atoms): 11 s (32 k-points) and 27 s (140 k-points) on 4 vCPUs (Intel Xeon).", "r²SCAN single point with band energies (8 atoms, 80 k-points, bands at 139 k-points): 17 s on 16 vCPUs (Intel Xeon).", "r²SCAN single point with band energies (8 atoms, 80 k-points, bands at 16 k-points): 21 s on 4 vCPUs (Intel Xeon).", "r²SCAN+SOC single point with band energies (8 atoms, 54 k-points, with a search for the band edges over many further k-points): 15 s on 16 vCPUs (Intel Xeon).", "Together these used 12 vCPU-minutes."]}}